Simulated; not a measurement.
{"formula": "C13H7Cl2FO2", "space_group": "P2_1", "property": "Bader charges", "method": {"name": "r²SCAN+rVV10, with Bader's analysis of the density", "program": "our DFT code", "known_error": "In our tests on over 100 crystals, our DFT code's and VASP's mean charges of an element differed by 0.01 e in the median, and by about 0.3 e at most, in perchlorates, where our DFT code's match a calculation with all the electrons."}, "notes": ["Sites are numbered by element in the order of the structure's list, and are given only where an element's atoms differ by 0.05 e or more.", "A Bader charge is not an oxidation state: in a salt it's usually smaller, and in an alloy it also counts how the atoms share the space.", "Our own script averages the atoms' charges, and gives any maximum of the density on a bond between two like atoms of a non-metal or metalloid to those atoms.", "The remaining notes are on the crystal's structure and ground state.", "In a crystal of molecules, the gap in r²SCAN+rVV10 was typically 35 to 45% narrower than by G₀W₀ in our tests."], "structure": {"cell": {"a": 12.045, "b": 3.777, "c": 12.661, "beta": 104.29}, "sites": [["C", "2a", 0.0591, 0, 0.2862], ["C", "2a", 0.1097, 0.665, 0.1284], ["C", "2a", 0.1349, 0.4736, 0.6063], ["C", "2a", 0.1364, 0.5505, 0.7137], ["C", "2a", 0.1397, 0.855, 0.226], ["C", "2a", 0.189, 0.5649, 0.0716], ["C", "2a", 0.2267, 0.5809, 0.5659], ["C", "2a", 0.2267, 0.7302, 0.7812], ["C", "2a", 0.2563, 0.9291, 0.2679], ["C", "2a", 0.3031, 0.6483, 0.116], ["C", "2a", 0.3179, 0.7573, 0.6339], ["C", "2a", 0.3194, 0.8335, 0.7414], ["C", "2a", 0.3384, 0.8271, 0.2147], ["H", "2a", 0.0651, 0.3269, 0.5547], ["H", "2a", 0.1612, 0.4186, -0.0038], ["H", "2a", 0.2271, 0.5216, 0.4825], ["H", "2a", 0.2243, 0.7907, 0.8642], ["H", "2a", 0.2812, 0.0739, 0.344], ["H", "2a", 0.3904, 0.9758, 0.793], ["H", "2a", 0.428, 0.887, 0.2487], ["O", "2a", 0.0516, 0.4254, 0.762], ["O", "2a", 0.089, 0.1784, 0.3674], ["Cl", "2a", 0.4036, 0.515, 0.0474], ["Cl", "2a", 0.432, 0.8909, 0.5816], ["F", "2a", -0.0011, 0.0643, 0.9139]], "relaxed_in": "r²SCAN+rVV10", "starting_structure": "a measured one from the Crystallography Open Database"}, "values": {"mean_charges_e": {"C": 0.22, "H": 0.1, "O": -1.2, "Cl": -0.24, "F": -0.68}, "charges_of_unlike_sites_e": {"C1": 1.65, "C2": 0.52, "C3": 0.03, "C4": 0.42, "C5": 0.03, "C6": 0.06, "C7": 0.03, "C8": 0.01, "C9": -0.01, "C10": 0.05, "C11": 0.03, "C12": 0.02, "C13": 0.04, "H1": 0.11, "H2": 0.12, "H3": 0.1, "H4": 0.07, "H5": 0.11, "H6": 0.08, "H7": 0.1}, "mean_basin_volumes_Å3": {"C": 9.7, "H": 6.6, "O": 15.4, "Cl": 30.4, "F": 14.3}}, "ground_state": {"method": "r²SCAN+rVV10", "program": "our DFT code", "energy_above_hull_meV_per_atom": 281, "magnetic_order": "none"}, "notes_on_the_results": {"notes": ["The remaining notes are on the crystal's structure and ground state.", "Its volume ends 5% smaller than in the measured structure from which it began. The calculation leaves out thermal and zero-point expansion."]}, "run_times": {"this_property": ["Our DFT code, r²SCAN+rVV10 single point with Bader charges (50 atoms, 72 k-points): 30 s on 16 vCPUs (AMD EPYC)."]}}